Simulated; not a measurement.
{"property": "XPS core-level shifts at a defect", "host": "germanium", "formula": "Ge", "space_group": "Fd-3m", "defect": "P on a site of Ge next to a vacancy of Ge", "symbol": "P_Ge–v_Ge(-1)", "charge": -1, "series": ["Core-level shifts of P in germanium", "Core-level shifts of the host's atoms around a guest on a site of Ge next to a vacancy of Ge in germanium"], "method": "Every value is calculated by DFT, and not measured, in the plane-wave PAW program VASP 6.6.1. The cell has 216 sites, on the measured lattice (at 298 K, doi:10.1107/S0021889875010965), with one mean-value k-point, a cutoff of 410 eV, a finer grid for the density than usual and the PAW files Ge_GW and P_GW. The Ge that gets a hole has Ge_d_GW instead, whose d shell is in the valence, both with the hole and without, but not in the relaxation or the table of atoms. The start is the lowest state of this charge in an earlier search of many sites, shapes and spins, in r²SCAN and HSE06. Its relaxation is in the meta-GGA r²SCAN, as a closed shell. That state's bonds, charges and core levels are used to choose at most three atoms, within 5.5 Å of the defect. On that structure, r²SCAN, the screened hybrid HSE06 and the GGA PBEsol give each one's binding energy as the difference of two total energies (ΔSCF), without and with a whole core hole. Its electron leaves the cell, the valence electrons relax, and the atoms and the other core electrons are held. The hole has no spin, and there is no spin–orbit coupling. Such an energy holds a constant of the PAW file, so only its shift is given, from a reference in the same supercell. Our own code aligns each cell with the perfect one by its far atoms' core levels, and takes out the potential of a charged defect's images, as Kumagai and Oba's point charges (Phys. Rev. B 89, 195205) in the crystal's calculated static permittivity. Bader charges are from critic2, with the smooth valence density summed in the whole density's basins, so they can differ from all-electron ones. The warm-ups start from neutral atoms' density, which in a charged cell draws a harmless warning from VASP's mixer (BRMIX).", "definitions": "A positive shift is to a higher binding energy. It's that between two peaks of one sample, with one Fermi level, in the limit of few defects. A defect that moves the Fermi level also moves all the peaks together, which isn't counted. A charged defect's own potential is counted, with no screening by free carriers or by a nearby defect of the other sign. The initial-state part is from the Kohn–Sham core level in the ground state, and the screening part is the rest, which is negative where the electrons screen the hole better than at the reference. The final state is the one that an SCF with a closed shell reached, and there are no satellites, widths or intensities. Few atoms lie beside a dilute defect, so a shift doesn't show that its peak could be seen. A small v is a vacancy.", "lab_check": "This method missed its lab check, whose mark was a mean miss of 25%. On 36 shifts of a host's atom with one or two known bonds changed, r²SCAN's mean miss was 0.63 eV, or 56% of the measured shifts' mean size (59% in HSE06 and 52% in PBEsol). Of the 34 that were measured at 0.3 eV or more, it gave 33 the right sign and 1 almost no shift, but it gave the smaller shift of Si–H in silicon the wrong sign. All are lines of O, C, Si, Ge or As, so no metal's line was checked, and none was measured at a lone defect in a bulk crystal. They are of the same bond at a surface, at an interface or in a film, where its strain, screening and charge differ. Our shift was too large in 13 of the 14 where our defect was charged (mostly O–H), and too small in 15 of the 22 where it was neutral. On 6 shifts between two forms of a guest, mostly in heavily doped or implanted samples, r²SCAN's mean miss was 2.55 eV (89%), with every sign right. Most of that miss is from two shifts in SiO₂ between forms of opposite charge, which it made about 2.5 times too large.", "known_error": "In our tests in r²SCAN, a cell about twice as large moved 35 shifts at 16 charged defects by a mean 0.02 eV (1.5% of their mean size) and at most 0.08, and 12 shifts at 6 neutral ones by a mean 0.04 eV (6%) and at most 0.15, at a deep defect in silicon. A cutoff of 600 eV with harder PAW files for the light elements moved 20 shifts by a mean 0.01 eV (0.7%). Like atoms' core levels in the perfect cells differ by up to 0.04 eV, and mostly by under 0.01, so a shift of under 0.1 eV means little. Searching 61 defects again, with three times the random moves, found a lower state at 7 of their 183 stable charges (4%).", "notes": ["In the search for starts, another spin was too close to this closed shell to tell which is lower.", "With one k-point, atoms that should be alike beside a deep defect in silicon can differ in their places and shifts, and the most shifted of them is the one given. This host's narrow gap probably gives it the same error.", "In our tests on a few gas molecules, the frozen core of this PAW file for P made P 2p shifts about 8% larger than all-electron ΔSCF's in PySCF."], "lines": [{"line": "P 2p", "atom": "P1", "which": "the defect's own P", "neighbours_in_r²SCAN": "3 Ge at 2.38 Å", "Bader_charge_in_r²SCAN_e": -0.53, "against": "the line of P_Ge(+1) in the same crystal", "note": "With the hole in the reference the lowest empty level lies only 0.19 eV in PBEsol above the highest filled one, at this k-point. So some charge may have fallen towards that hole, or another final state may lie close by, and this shift is less sure.", "shift_eV": {"r²SCAN": -1.3, "HSE06": -1.3, "PBEsol": -1.17}, "agreement_between_methods": "The three methods agree on the sign. They span 0.13 eV, or 10% of their mean size.", "parts_in_r²SCAN_eV": {"initial_state": -1.4, "screening": 0.1}, "alignment_and_images_included_in_r²SCAN_eV": -0.35, "reference_sites_in_r²SCAN": [{"neighbours": "4 Ge at 2.42 Å", "Bader_charge_e": -0.59}]}, {"line": "Ge 2p", "atom": "Ge6", "which": "the Ge whose bonds the defect changes most, or one of several such, which is on or near a site of its own, 2.4 Å from the nearest part of the defect", "neighbours_in_r²SCAN": "1 P at 2.38 Å and 3 Ge at 2.45 to 2.48 Å", "Bader_charge_in_r²SCAN_e": 0.16, "against": "the line of Ge in the perfect crystal", "shift_eV": {"r²SCAN": -0.01, "HSE06": 0.0, "PBEsol": -0.02}, "agreement_between_methods": "The three methods agree that it's within 0.1 eV of zero. They span 0.02 eV.", "parts_in_r²SCAN_eV": {"initial_state": -0.04, "screening": 0.03}, "alignment_and_images_included_in_r²SCAN_eV": -0.19, "reference_sites_in_r²SCAN": [{"neighbours": "4 Ge at 2.45 Å", "Bader_charge_e": 0.0}]}, {"line": "Ge 2p", "atom": "Ge2", "which": "of the Ge at and around the defect, the one with the largest initial-state shift, which is on or near a site of its own, 2.0 Å from the nearest part of the defect", "neighbours_in_r²SCAN": "3 Ge at 2.50 to 2.51 Å", "Bader_charge_in_r²SCAN_e": 0.04, "against": "the line of Ge in the perfect crystal", "shift_eV": {"r²SCAN": -0.95, "HSE06": -0.94, "PBEsol": -0.83}, "agreement_between_methods": "The three methods agree on the sign. They span 0.12 eV, or 13% of their mean size.", "parts_in_r²SCAN_eV": {"initial_state": -0.93, "screening": -0.02}, "alignment_and_images_included_in_r²SCAN_eV": -0.2, "reference_sites_in_r²SCAN": [{"neighbours": "4 Ge at 2.45 Å", "Bader_charge_e": 0.0}]}], "structure_in_r²SCAN": {"shape": "One P lies on a 4-fold site of Ge, with 3 Ge at 2.38 Å. A 4-fold site of Ge is empty, 2.36 Å from the P.", "largest_force_eV_per_Å": 0.03, "triplet_above_the_closed_shell_at_this_structure_and_k_point_eV": 0.3, "references": {"P_Ge(+1)": "One P lies on a 4-fold site of Ge, with 4 Ge at 2.42 Å."}, "primitive_cell_Å": ["0.0000 2.8289 -2.8289", "-2.8285 -2.8288 0.0000", "0.0000 2.8289 2.8289"], "supercell_matrix": [[3, 6, 3], [3, 0, 3], [3, 0, -3]], "nearest_image_Å": 17}, "run_times": ["r²SCAN relaxation in VASP, with core levels and a triplet's single point, 2 runs (215 to 216 atoms): 1,242 to 2,228 s each on 16 vCPUs (AMD EPYC).", "r²SCAN relaxation of the perfect cell in VASP, with core levels (216 atoms): 403 s on 16 vCPUs (AMD EPYC).", "r²SCAN single point in VASP, and its Bader charges in critic2, 3 runs (215 to 216 atoms): 846 to 1,223 s each on 16 vCPUs (AMD EPYC).", "r²SCAN single points without a core hole and with each, in VASP, from a semilocal warm-up, 5 runs (215 to 216 atoms): 620 to 1,184 s each on 16 vCPUs (AMD EPYC).", "HSE06 single point without a core hole, in VASP, from a semilocal warm-up, 6 runs (215 to 216 atoms): 1,335 to 2,293 s each on 16 vCPUs (AMD EPYC, Intel Xeon).", "HSE06 single point with a core hole, in VASP, from a semilocal warm-up, 5 runs (215 to 216 atoms): 1,588 to 2,370 s each on 16 vCPUs (AMD EPYC, Intel Xeon).", "PBEsol single points without a core hole and with each, in VASP, from a semilocal warm-up, 5 runs (215 to 216 atoms): 379 to 752 s each on 16 vCPUs (AMD EPYC, Intel Xeon).", "PBEsol single point without a core hole, in VASP, from a semilocal warm-up (216 atoms): 180 s on 16 vCPUs (AMD EPYC)."]}